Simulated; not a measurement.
{"formula": "AlPO4", "space_group": "C2", "property": "dielectric response", "method": {"name": "r²SCAN perturbation theory, at 0 K", "program": "dft", "known_error": "In our tests against measurements, in r²SCAN, electronic permittivities of main-group and closed-shell compounds were typically 4% too high (65 crystals), and static ones under 20 were 4% off (85, mostly measured at room temperature)."}, "notes": ["The indices and the reflectance, at normal incidence, hold well below the gap and above the vibrations, and the polarisability is by Clausius and Mossotti's relation. A single permittivity is a mean over directions, and the single index and the reflectance follow from the mean electronic permittivity. The principal indices are listed lowest first, and the birefringence is their spread.", "Tensors have x along a and y in the plane of a and b, and a Born tensor is that of the atom at its site's listed position, with a row for each direction of the field. An element's sites are numbered in the structure's order.", "The listed frequencies are harmonic, at Γ and transverse, with each degenerate set given once. Stability away from Γ wasn't calculated.", "The static permittivity is for a cell that keeps its shape, so it leaves out any part from a piezoelectric strain.", "The remaining notes are on the crystal's structure and ground state.", "A real form can lie above another if it is made at high pressure or temperature. DFT can also misrank two forms, as r²SCAN puts rutile above anatase, and hcp Co above bcc.", "The gap in r²SCAN is typically 20 to 30% too narrow, by our tests."], "caution": "Some of these results are doubtful; see the notes after them.", "structure": {"cell": {"a": 16.667, "b": 5.137, "c": 13.603, "beta": 91.35}, "sites": [["Al", "4c", 0.0494, 0, 0.2315], ["Al", "4c", 0.1483, 0.3942, 0.537], ["Al", "4c", 0.1679, 0.512, 0.9148], ["P", "4c", 0.054, 0.5002, 0.731], ["P", "4c", 0.146, 1.0114, 0.0391], ["P", "4c", 0.1649, 0.8946, 0.4129], ["O", "4c", 0.014, 0.3169, 0.2419], ["O", "4c", 0.0262, 0.7815, 0.7413], ["O", "4c", 0.0809, 0.9497, 0.1121], ["O", "4c", 0.0772, 0.4512, 0.6249], ["O", "4c", 0.1401, 0.6189, 0.4414], ["O", "4c", 0.1322, 0.0848, 0.4888], ["O", "4c", 0.1337, 0.2877, 1.0001], ["O", "4c", 0.1272, 0.4536, 0.7986], ["O", "4c", 0.1313, 0.9569, 0.3109], ["O", "4c", 0.1399, 0.8215, 0.9528], ["O", "4c", 0.2283, 0.987, 0.0908], ["O", "4c", 0.2438, 0.4171, 0.5902]], "relaxed_in": "r²SCAN", "starting_structure": "a measured one from the Crystallography Open Database"}, "values": {"static_permittivity": 3.55, "electronic_permittivity": 2.02, "ionic_permittivity": 1.53, "refractive_index": 1.42, "principal_refractive_indices": [1.418, 1.424, 1.426], "birefringence": 0.009, "reflectance_below_the_gap": 0.03, "electronic_polarisability_Å3_per_formula_unit": 5.89, "static_permittivity_tensor": [[3.54, 0, 0.08], [0, 3.6, 0], [0.08, 0, 3.52]], "electronic_permittivity_tensor": [[2.02, 0, 0.01], [0, 2.03, 0], [0.01, 0, 2.02]], "born_charges_e": [{"site": "Al1", "mean": 2.89, "tensor": [[2.85, -0.27, -0.25], [0.15, 2.89, -0.14], [0.2, 0.02, 2.94]]}, {"site": "Al2", "mean": 2.8, "tensor": [[2.8, -0.06, -0.14], [-0.03, 2.86, -0.13], [-0.35, 0.24, 2.74]]}, {"site": "Al3", "mean": 2.78, "tensor": [[2.75, 0, 0.45], [0.04, 2.86, -0.2], [0.24, 0.19, 2.74]]}, {"site": "P1", "mean": 3.59, "tensor": [[3.56, -0.3, -0.3], [0.19, 3.57, -0.01], [0.26, 0.07, 3.64]]}, {"site": "P2", "mean": 3.46, "tensor": [[3.5, 0.07, -0.14], [-0.06, 3.52, 0.19], [-0.43, -0.25, 3.35]]}, {"site": "P3", "mean": 3.44, "tensor": [[3.39, -0.02, 0.54], [-0.02, 3.56, 0.15], [0.26, -0.23, 3.39]]}, {"site": "O1", "mean": -1.62, "tensor": [[-1.69, 0.84, 0.25], [0.82, -2.12, -0.25], [0.11, -0.19, -1.04]]}, {"site": "O2", "mean": -1.61, "tensor": [[-1.47, 0.79, 0.15], [0.74, -2.34, -0.21], [0, -0.14, -1.02]]}, {"site": "O3", "mean": -1.59, "tensor": [[-1.67, -0.09, 0.92], [-0.09, -0.98, 0.06], [0.87, 0.09, -2.12]]}, {"site": "O4", "mean": -1.62, "tensor": [[-1.47, 0.17, 0.85], [0.09, -1.0, -0.18], [0.76, -0.28, -2.4]]}, {"site": "O5", "mean": -1.56, "tensor": [[-1.04, -0.19, -0.05], [-0.24, -2.3, 0.68], [0.03, 0.64, -1.33]]}, {"site": "O6", "mean": -1.56, "tensor": [[-1.08, 0.17, 0.11], [0.21, -2.09, -0.77], [0.17, -0.73, -1.5]]}, {"site": "O7", "mean": -1.56, "tensor": [[-1.05, -0.05, 0.04], [-0.08, -2.3, 0.75], [0.1, 0.71, -1.34]]}, {"site": "O8", "mean": -1.6, "tensor": [[-1.72, 0.07, -0.85], [0.03, -0.99, 0.05], [-0.92, 0, -2.08]]}, {"site": "O9", "mean": -1.59, "tensor": [[-1.49, 0.19, -0.85], [0.11, -1.01, 0.19], [-0.86, 0.29, -2.27]]}, {"site": "O10", "mean": -1.56, "tensor": [[-1.02, 0.08, -0.05], [0.13, -2.09, -0.81], [0.02, -0.75, -1.57]]}, {"site": "O11", "mean": -1.56, "tensor": [[-2.55, 0.02, -0.41], [0.05, -1.02, -0.02], [-0.28, 0.04, -1.11]]}, {"site": "O12", "mean": -1.55, "tensor": [[-2.62, 0.04, -0.27], [0.05, -1.03, 0.04], [-0.19, -0.03, -1.01]]}], "infrared_active_frequencies_cm-1": [28, 48, 52, 69, 74, 79, 86, 87, 92, 98, 105, 114, 120, 138, 144, 144, 151, 157, 172, 183, 200, 213, 216, 223, 224, 224, 236, 237, 245, 281, 286, 318, 325, 357, 359, 360, 368, 373, 373, 381, 386, 393, 401, 404, 405, 418, 428, 433, 440, 445, 453, 457, 461, 462, 473, 478, 479, 486, 507, 518, 528, 554, 559, 634, 637, 652, 681, 688, 702, 711, 715, 717, 719, 721, 723, 726, 728, 731, 740, 755, 758, 1099, 1099, 1107, 1107, 1108, 1109, 1112, 1117, 1120, 1123, 1123, 1127, 1128, 1131, 1143, 1148, 1152, 1154, 1159, 1219, 1225, 1229, 1255, 1260], "permittivity_that_each_adds": [0.0, 0.0, 0.0, 0.0, 0.0, 0.0, 0.01, 0.01, 0.01, 0.0, 0.0, 0.0, 0.04, 0.0, 0.01, 0.01, 0.0, 0.01, 0.01, 0.0, 0.0, 0.01, 0.01, 0.0, 0.0, 0.02, 0.01, 0.02, 0.02, 0.01, 0.0, 0.0, 0.0, 0.01, 0.0, 0.0, 0.04, 0.0, 0.0, 0.0, 0.0, 0.01, 0.01, 0.05, 0.01, 0.0, 0.03, 0.08, 0.03, 0.05, 0.12, 0.0, 0.05, 0.1, 0.0, 0.04, 0.07, 0.0, 0.0, 0.01, 0.01, 0.02, 0.04, 0.0, 0.0, 0.01, 0.01, 0.0, 0.02, 0.0, 0.0, 0.0, 0.0, 0.01, 0.0, 0.0, 0.01, 0.0, 0.0, 0.0, 0.0, 0.04, 0.01, 0.04, 0.03, 0.06, 0.03, 0.0, 0.0, 0.09, 0.04, 0.03, 0.0, 0.04, 0.0, 0.0, 0.0, 0.0, 0.01, 0.0, 0.0, 0.0, 0.0, 0.0, 0.0], "other_optical_frequencies_cm-1": [], "highest_polar_longitudinal_frequency_cm-1": 1266}, "measured": ["Measured on AlPO4 (P3221): electronic permittivity 2.32 (in the basal plane, optical value quoted from Weber's handbook).", "Measured on AlPO4 (P3221): electronic permittivity 2.35 (along c, optical value quoted from Weber's handbook).", "Measured on AlPO4 (berlinite, P3121): refractive index 1.524 (mean of ordinary and extraordinary indices, wavelength not clearly stated).", "Measured on AlPO4 (berlinite, hexagonal, P3121): refractive index 1.529 (at 589 nm).", "Measured on AlPO4 (phase not stated): static permittivity 3 (microwave dielectric ceramic)."], "ground_state": {"method": "r²SCAN", "program": "dft", "energy_above_hull_meV_per_atom": 14, "magnetic_order": "none"}, "notes_on_the_results": {"notes": ["Of the 1.53 that the ions add to the mean permittivity, 0.12 comes from the vibration at 453 cm⁻¹ (kinetic energy 66% O and 27% Al). The polar vibrations' mean frequency, weighted by what each adds and taken over inverse squares, is 423 cm⁻¹. That leaves out those under 144 cm⁻¹, which together add only 0.08.", "The lowest optical vibration's kinetic energy is 89% O, and the highest one's 67% O and 32% P.", "The lowest vibration at Γ, at 28 cm⁻¹, is too near zero to tell whether the crystal would distort.", "The remaining notes are on the crystal's structure and ground state.", "The crystal's relaxation moved far from the starting structure.", "The crystal lies 14 meV per atom above another structure of this formula, a measured one (COD 9010367) in space group P3_121."]}, "run_times": {"this_property": ["r²SCAN DFPT Γ-point phonons, permittivity and Born charges with their ground state (36 atoms, 24 k-points, further k-points of its own for the field's response): 4.3 min on 16 vCPUs (Intel Xeon)."]}}